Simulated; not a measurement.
{"formula": "HfSnSe3", "space_group": "Pnma", "property": "orbital make-up of the electronic states", "method": {"name": "r²SCAN+rVV10, with Löwdin's projections of the states", "program": "our DFT code", "known_error": "In our tests on 61 crystals, our DFT code and VASP agreed within 0.05 eV on a centre and 1 point on a share nine times in ten, but another choice of orbitals often changes a share by 10 to 60% of itself, and typically moves a centre by 0.1 eV, or by 0.3 for an early metal's d and 0.7 for a metal's p."}, "notes": ["Our DFT code projects the states on free atoms' orbitals, made orthogonal by Löwdin's method, and our own script averages over energy, so counts and shares are approximate.", "A shell's centre is the mean energy of the middle 80% of its filled states, over all its element's atoms, and its marks are the means around their 10% and 90% points. Its count includes its share of the bonds, so a formally empty shell has one too.", "Energies are from the valence-band top, and states are counted down to −17 eV. A shell may have gaps between its marks, so its centre is a mean and needn't be a level. Weight in a distant band can pull a mark far out, and the centre too.", "The shares of the highest filled and the lowest empty state are means over any states that are degenerate with them. Those within 0.3 eV can differ, since a flatter band nearby can outweigh that state.", "The rest of the states lies in shells that aren't named, such as most elements' outer s, or in no orbital, as between the atoms. Most metals' empty p shells aren't projected on, so their neighbours' counts and shares take in part of that weight.", "These states are calculated without spin–orbit coupling, which would split Hf 5d, Se 4p and Sn 5p."], "caution": "The crystal's structure or ground state is in some doubt; see the notes after the results.", "structure": {"cell": {"a": 9.642, "b": 3.829, "c": 14.541}, "sites": [["Hf", "4c", 0.1577, 0.25, 0.0504], ["Sn", "4c", 0.0502, 0.25, 0.6664], ["Se", "4c", 0.0175, 0.25, 0.8912], ["Se", "4c", 0.1723, 0.25, 0.4906], ["Se", "4c", 0.2646, 0.25, 0.218]], "relaxed_in": "r²SCAN+rVV10", "starting_structure": "a calculated one from the Alexandria database"}, "values": {"filled_shells": {"Hf 5d": {"electrons_per_atom": 2.6, "centre_eV": null, "lower_mark_eV": null, "upper_mark_eV": -1.5}, "Sn 5s": {"electrons_per_atom": 1.8, "centre_eV": -5.52, "lower_mark_eV": -8.8, "upper_mark_eV": -0.9}, "Sn 5p": {"electrons_per_atom": 1.8, "centre_eV": null, "lower_mark_eV": null, "upper_mark_eV": -1.1}, "Se 4p": {"electrons_per_atom": 4.5, "centre_eV": -2.69, "lower_mark_eV": -4.9, "upper_mark_eV": -1.0}}, "shares_within_0.3_eV_of_the_valence_band_top_percent": {"Se 4p": 71, "Sn 5s": 14, "Sn 5p": 9, "Hf 5d": 4, "the rest": 2}, "shares_within_0.3_eV_of_the_conduction_band_bottom_percent": {"Hf 5d": 74, "Se 4p": 14, "Sn 5p": 2, "the rest": 9}, "shares_of_the_highest_filled_state_percent": {"Se 4p": 68, "Sn 5s": 18, "Sn 5p": 8, "Hf 5d": 4, "the rest": 2}, "shares_of_the_lowest_empty_state_percent": {"Hf 5d": 74, "Se 4p": 13, "Sn 5p": 2, "Sn 5s": 1, "the rest": 11}}, "ground_state": {"method": "r²SCAN+rVV10", "program": "our DFT code", "energy_above_hull_meV_per_atom": 1, "magnetic_order": "none"}, "notes_on_the_results": {"notes": ["Part of Hf 5d lies far down, among the s bands, which pull its lower mark down to −11.1 eV, and can pull its centre too, which comes out at −3.65 eV, so neither is given as a value.", "Part of Sn 5p lies far down, among the s bands, which pull its lower mark down to −12.2 eV, and can pull its centre too, which comes out at −3.74 eV, so neither is given as a value.", "The remaining notes are on the crystal's structure and ground state.", "At its size, the gap in r²SCAN+rVV10 is typically 20 to 40% too narrow, by our tests, and can be under half the real one."]}, "run_times": {"this_property": ["Our DFT code, r²SCAN+rVV10 single point with density of states (20 atoms, 63 k-points, 360-point k-mesh for the density of states): 73 s on 16 vCPUs (AMD EPYC)."]}}